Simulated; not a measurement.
{"formula": "Ni3Sb4O6F6", "space_group": "I-43m", "property": "relaxed structure and formation energy", "method": {"name": "r²SCAN+U (U = 2.4 eV on Ni)", "program": "dft", "known_error": "On oxides and halides with a U in our tests, it missed measured formation enthalpies by 0.03 eV per atom and volumes by 1% on average. Its competing phases and elements may have used any of our builds. Put on one zero, their energies agreed within 0.13 meV per atom in nine of ten, but about one magnetic run in fifty ended in another state."}, "notes": ["A learned potential took the relaxation's first steps, and DFT finished it. No distortion of lower symmetry was looked for, except any that an order of spins or orbitals brings, so the crystal may be unstable against one.", "The values with spin–orbit coupling rest on a further run, with no atom moved and the spins started along c. All the others leave it out.", "The hull is built from a list of measured and predicted phases of these elements, in the same method. Most of those were relaxed by a learned potential and then loosely by DFT, which in a few left the potential's cell as it was.", "The energies of the metals with a U, and of O₂, F₂ and Cl₂, each have a shift that is fitted to measured formation enthalpies.", "In our tests on fluorides of Cr and Co, the method favoured the metal's higher valence by about 0.2 eV per metal atom, which bears on the energy above the hull.", "Our list of phases has no other structure of this formula, so none was compared.", "Its gap is called direct or indirect in the zone of the magnetic cell, which is twice as large as the crystal's primitive cell and folds its bands.", "In our tests on oxides of divalent Mn or Ni, the gap in r²SCAN with a U was mostly too narrow, by up to 1.8 eV.", "r²SCAN+U can choose the wrong magnetic order, or give one to a crystal that really has none."], "values": {"formation_energy_eV_per_atom": -1.902, "energy_above_hull_meV_per_atom": 0, "band_gap_eV": 3.54, "gap_is_direct": false, "least_direct_gap_eV": 3.61, "density_g_per_cm3": 5.45, "volume_Å3_per_atom": 14.01, "magnetic_order": "antiferromagnetic", "kind_of_order_is_decided_in_this_method": true, "net_moment_μB_per_formula_unit": 0.0, "formation_energy_with_spin_orbit_eV_per_atom": -1.893, "band_gap_with_spin_orbit_eV": 3.5, "dimensions_of_bonding": 3, "is_polar": false, "nearest_neighbours_Å": {"Sb–O": 1.99, "Ni–O": 2.02, "Ni–F": 2.03}, "neighbours": {"Ni": "2 O at 2.02 Å and 4 F at 2.03 Å [NiO₂F₄ octahedron]", "Sb": "3 O at 1.99 Å [SbO₃ trigonal pyramid]", "O": "2 Sb at 1.99 Å and 1 Ni at 2.02 Å", "F": "2 Ni at 2.03 Å (180° apart)"}, "shortest_distances_of_other_pairs_Å": {"Ni–Sb": 3.31, "Sb–Sb": 3.72}, "lowest_mixture_of_other_formulas": [{"formula": "NiSb2O4", "space_group": "P4_2/mbc", "share_of_atoms": 0.368, "formation_energy_eV_per_atom": -1.448, "structure_is_from": "the Materials Project"}, {"formula": "NiF2", "space_group": "P4_2/mnm", "share_of_atoms": 0.316, "formation_energy_eV_per_atom": -2.309, "structure_is_from": "the Materials Project"}, {"formula": "SbOF", "space_group": "Pnma", "share_of_atoms": 0.316, "formation_energy_eV_per_atom": -1.965, "structure_is_from": "the Materials Project"}], "energy_above_that_mixture_meV_per_atom": -19}, "measured": ["Measured at an unlisted temperature: a = 8.078 Å (Hu et al., Chemistry of Materials, 2014; COD 4001987). The relaxed volume is 1.0% larger. In the measured cell, the relaxed fractional coordinates put every atom within 0.01 Å of its measured place.", "Measured: density 5.501 g/cm³ (cubic, X-ray density).", "Measured: volume 13.87 Å³/atom (293 K, diffraction)."], "structure": {"cell": {"a": 8.104}, "sites": [["Ni", "6b", 0, 0.5, 0.5], ["Sb", "8c", 0.1622, 0.1622, 0.1622], ["O", "12e", 0.251, 0, 0], ["F", "12d", 0.25, 0.5, 0]], "relaxed_in": "r²SCAN+U (U = 2.4 eV on Ni)", "before_relaxation": {"source": "a measured one from the Crystallography Open Database", "space_group": "I-43m", "cell": {"a": 8.078}, "sites": [["Ni", "6b", 0, 0.5, 0.5], ["Sb", "8c", 0.162, 0.162, 0.162], ["O", "12e", 0.2504, 0, 0], ["F", "12d", 0.25, 0.5, 0]]}}, "notes_on_the_results": {"notes": ["Through its 2 O and 4 F, Ni shares corners with 4 Ni (Ni–F–Ni 180°) and 4 Sb. Through its 3 O, Sb shares corners with 3 Ni and 3 Sb (Sb–O–Sb 138°).", "The formation energy is relative to Ni's fitted energy, rhombohedral Sb, O₂'s fitted energy and F₂'s fitted energy.", "The relaxed crystal is itself among the listed phases, one from the Materials Project, and the Materials Project or the COD lists a sample in its space group.", "Occupations of the d shells' natural orbitals, out of 1 for each spin, with U = 2.4 eV on Ni: Ni, majority 1.00 × 3, 0.99 × 2 and minority 1.00 × 3, 0.13, 0.10."]}, "run_times": {"relaxation_and_ground_state": ["r²SCAN+U single point, 7 runs: from 8 s (19 atoms, 32 k-points, light settings) to 31 s (19 atoms, 6×6×6 k-mesh, spin-polarised) on 4 vCPUs (AMD EPYC), summing to 2.0 min.", "r²SCAN+U single point (38 atoms, 5×5×5 k-mesh, spin-polarised): 26 s on 16 vCPUs (AMD EPYC).", "r²SCAN+U relaxation (19 atoms, 32 k-points, spin-polarised, 5 steps): 23 s on 4 vCPUs (AMD EPYC).", "r²SCAN+U single point with band energies, 3 runs (38 atoms, spin-polarised): from 23 s (3×3×3 k-mesh, bands at 9 k-points) to 51 s (5×5×5 k-mesh, bands at 26 k-points) on 16 vCPUs (AMD EPYC), summing to 2.0 min.", "r²SCAN+U+SOC single point with band energies (38 atoms, 3×3×3 k-mesh, bands at 9 k-points): 4.9 min on 16 vCPUs (AMD EPYC).", "Together these used 2.1 vCPU-hours."]}}